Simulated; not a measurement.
{"formula": "Gd2MnSbO7", "space_group": "Imma", "property": "relaxed structure and formation energy", "method": {"name": "r²SCAN+U (U = 1.7 eV on Mn)", "program": "dft", "known_error": "On oxides and halides with a U in our tests, it missed measured formation enthalpies by 0.03 eV per atom and volumes by 1% on average. Its competing phases and elements may have used any of our builds. Put on one zero, their energies agreed within 0.13 meV per atom in nine of ten, but about one magnetic run in fifty ended in another state."}, "notes": ["A learned potential took the relaxation's first steps, and DFT finished it. No distortion of lower symmetry was looked for, except any that an order of spins or orbitals brings, so the crystal may be unstable against one.", "The values with spin–orbit coupling rest on a further run, with no atom moved and the spins started along c. All the others leave it out.", "The hull is built from a list of measured and predicted phases of these elements, in the same method. Most of those were relaxed by a learned potential and then loosely by DFT, which in a few left the potential's cell as it was.", "The energies of the metals with a U, and of O₂, F₂ and Cl₂, each have a shift that is fitted to measured formation enthalpies.", "A label such as Gd1 counts that element's sites, in the structure's order.", "Our list of phases has no other structure of this formula, so none was compared.", "The relaxed crystal is itself among the listed phases, one from the Materials Project.", "In our tests on oxides, the gap in r²SCAN with a U missed measured ones by 0.5 eV on average, and was about as often too wide as too narrow.", "r²SCAN+U can choose the wrong magnetic order, or give one to a crystal that really has none."], "caution": "Some of these results are doubtful; see the notes after them.", "structure": {"cell": {"a": 7.121, "b": 7.457, "c": 10.346}, "sites": [["Gd", "4a", 0, 0, 0], ["Gd", "4c", 0.25, 0.25, 0.25], ["Mn", "4d", 0.25, 0.25, 0.75], ["Sb", "4b", 0, 0, 0.5], ["O", "4e", 0, 0.25, 0.1225], ["O", "4e", 0, 0.25, 0.4254], ["O", "4e", 0, 0.25, 0.8278], ["O", "16j", 0.2047, 0.0342, 0.6252]], "relaxed_in": "r²SCAN+U (U = 1.7 eV on Mn)", "before_relaxation": {"source": "a calculated one from the Materials Project", "space_group": "Imma", "cell": {"a": 7.197, "b": 7.52, "c": 10.439}, "sites": [["Gd", "4a", 0, 0, 0], ["Gd", "4c", 0.25, 0.25, 0.25], ["Mn", "4d", 0.25, 0.25, 0.75], ["Sb", "4b", 0, 0, 0.5], ["O", "4e", 0, 0.25, 0.1227], ["O", "4e", 0, 0.25, 0.4225], ["O", "4e", 0, 0.25, 0.83], ["O", "16j", 0.2061, 0.0345, 0.6247]]}}, "values": {"formation_energy_eV_per_atom": -2.818, "energy_above_hull_meV_per_atom": 9, "band_gap_eV": 0.33, "gap_is_direct": false, "least_direct_gap_eV": 0.34, "density_g_per_cm3": 7.29, "volume_Å3_per_atom": 12.49, "magnetic_order": "ferrimagnetic", "kind_of_order_is_decided_in_this_method": false, "net_moment_μB_per_formula_unit": 11.0, "formation_energy_with_spin_orbit_eV_per_atom": -2.814, "band_gap_with_spin_orbit_eV": 0.33, "dimensions_of_bonding": 3, "is_polar": false, "nearest_neighbours_Å": {"Mn–O": 1.95, "Sb–O": 1.97, "Gd–O": 2.22}, "neighbours": {"Gd1": "8 O (2 at 2.25, 4 at 2.48 and 2 at 2.58 Å) [distorted GdO₈ cube]", "Gd2": "8 O (2 at 2.22, 4 at 2.50 and 2 at 2.54 Å, the nearest two 180° apart)", "Mn": "6 O (2 at 1.95 and 4 at 2.09 Å) [MnO₆ octahedron, angles 79 to 101°]", "Sb": "6 O (4 at 1.97 and 2 at 2.02 Å) [SbO₆ octahedron, angles 82 to 98°]", "O1": "4 Gd (2 at 2.22 and 2 at 2.25 Å)", "O2": "2 Sb at 2.02 Å (135° apart) and 2 Gd at 2.54 Å", "O3": "2 Mn at 1.95 Å (131° apart) and 2 Gd at 2.58 Å", "O4": "1 Sb at 1.97 Å, 1 Mn at 2.09 Å (Sb–O–Mn 128°) and 2 Gd at 2.48 and 2.50 Å"}, "shortest_distances_of_other_pairs_Å": {"Gd–Gd": 3.56, "Gd–Sb": 3.56, "Mn–Mn": 3.56, "Gd–Mn": 3.65, "Mn–Sb": 3.65, "Sb–Sb": 3.73}, "lowest_mixture_of_other_formulas": [{"formula": "Gd3SbO7", "space_group": "Cmcm", "share_of_atoms": 0.333, "formation_energy_eV_per_atom": -3.251, "structure_is_from": "the Materials Project"}, {"formula": "Gd3Mn2Sb3O14", "space_group": "R-3m", "share_of_atoms": 0.333, "formation_energy_eV_per_atom": -2.586, "structure_is_by_analogy": true}, {"formula": "GdMn2O5", "space_group": "Pbam", "share_of_atoms": 0.242, "formation_energy_eV_per_atom": -2.637, "structure_is_from": "the Materials Project"}, {"formula": "GdSbO4", "space_group": "P2_1/c", "share_of_atoms": 0.091, "formation_energy_eV_per_atom": -2.672, "structure_is_by_analogy": true}], "energy_above_that_mixture_meV_per_atom": 9}, "notes_on_the_results": {"notes": ["Through its 8 O, Gd1 shares edges with 6 Gd, 4 Mn and 2 Sb. Through its 8 O, Gd2 shares edges with 6 Gd, 2 Mn and 4 Sb. Through its 6 O, Mn shares edges with 6 Gd, and corners with 2 Mn (Mn–O–Mn 131°) and 4 Sb. Through its 6 O, Sb shares edges with 6 Gd, and corners with 4 Mn and 2 Sb (Sb–O–Sb 135°).", "The formation energy is relative to ferromagnetic hcp Gd, Mn's fitted energy, rhombohedral Sb and O₂'s fitted energy.", "The magnetic order is undecided, since the lowest states are too close to rank with confidence.", "Occupations of the d shells' natural orbitals, out of 1 for each spin, with U = 1.7 eV on Mn: Mn, majority 1.00 × 2, 0.99 × 2, 0.47 and minority 0.22, 0.15, 0.07, 0.06, 0.04.", "The electrons with a U may settle in several states, and this is the lowest that a search found in this cell.", "The band gap is indirect, from a point near k = (0, 0.28, 0) to Γ. At their nearest, the two edges' k-points lie 0.23 Å⁻¹ apart. Both edges of the gap belong to the majority spin. The least direct gap within one spin lies at Γ. Here k is in the reciprocal axes of the conventional cell.", "Spin–orbit coupling changes the gap by at most a third, and on average narrows the direct gaps by under a third of the least one, so the bands are taken not to be inverted by it."]}, "run_times": {"relaxation_and_ground_state": ["The learned potential PET-OMat, first guess at the structure, which DFT may not use (22 atoms): 8 s on 4 vCPUs (AMD EPYC).", "r²SCAN+U single point, 10 runs (22 atoms, spin-polarised): from 26 s (3×3×3 k-mesh, light settings) to 41 s (4×4×4 k-mesh, light settings) on 4 vCPUs (Intel Xeon), summing to 5.3 min.", "r²SCAN+U single point, 31 runs (spin-polarised): from 7 s (22 atoms, 48 k-points, light settings) to 75 s (44 atoms, 72 k-points) on 16 vCPUs, summing to 14 min.", "r²SCAN+U search for the lowest filling of the orbitals, 2 runs (22 atoms, 2×2×2 k-mesh, spin-polarised, light settings): 50 s to 1.7 min each on 4 vCPUs (Intel Xeon).", "r²SCAN+U relaxation (22 atoms, 72 k-points, spin-polarised, 6 steps): 30 s on 16 vCPUs (Intel Xeon).", "r²SCAN+U single point with band energies, 3 runs (22 atoms, spin-polarised): from 18 s (48 k-points, bands at 15 k-points) to 1.8 min (144 k-points, bands at 142 k-points) on 16 vCPUs, summing to 2.9 min.", "r²SCAN+U+SOC single point with band energies, 2 runs (22 atoms, 48 k-points): 1.8 min (with a search for the band edges over many further k-points) and 2.0 min (bands at 15 k-points) on 16 vCPUs (Intel Xeon).", "Together these used 6.1 vCPU-hours."]}}